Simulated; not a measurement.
{"formula": "BaAl2O4", "space_group": "Ama2", "property": "piezoelectric response", "method": {"name": "r²SCAN, from the Berry phases and stresses of strained cells, the Born charges and the vibrations at Γ, at 0 K", "program": "dft", "known_error": "In our tests of r²SCAN on three crystals like wurtzite, d₃₃ was 2 to 20% from the measured one, and a soft crystal's coefficients, or those whose electrons' and atoms' parts largely cancel, can be much further off."}, "notes": ["The coefficients are the independent ones of one domain, in Voigt's notation, with x along a and y in the plane of a and b. e is for a held strain, and d for a free crystal. Both change sign in the inverted crystal.", "The remaining notes are on the crystal's structure and ground state.", "The gap in r²SCAN is typically 20 to 30% too narrow, by our tests."], "structure": {"cell": {"a": 8.808, "b": 9.124, "c": 5.172}, "sites": [["Ba", "4b", 0.25, 0.003, 0], ["Al", "8c", 0.0546, 0.3303, 0.0111], ["O", "4a", 0, 0, 0.6385], ["O", "4b", 0.25, 0.3181, 0.066], ["O", "8c", 0.0252, 0.3191, 0.6759]], "relaxed_in": "r²SCAN", "starting_structure": "a calculated one from the Open Quantum Materials Database"}, "values": {"largest_longitudinal_e_C_per_m2": 0.63, "largest_longitudinal_d_pC_per_N": 6.8, "largest_shear_d_pC_per_N": 8.7, "size_of_hydrostatic_d_pC_per_N": 0.6, "largest_longitudinal_g_mV_m_per_N": 78.5, "largest_thickness_coupling_k2_percent": 3.7, "largest_shear_thickness_coupling_k2_percent": 4.8, "largest_clamped_film_e31f_C_per_m2": 0.91, "largest_harvesting_figure_GPa": 10.2, "e_C_per_m2": {"e15": -0.27, "e24": -0.01, "e31": 0.72, "e32": 0.05, "e33": -0.63}, "d_pC_per_N": {"d15": -6.3, "d24": -0.4, "d31": 5.6, "d32": 0.6, "d33": -6.8}, "elastic_constants_GPa": {"C11": 169, "C12": 73.9, "C13": 40.4, "C22": 169, "C23": 67.9, "C33": 132, "C44": 31.2, "C55": 42.8, "C66": 52.0}}, "ground_state": {"method": "r²SCAN", "program": "dft", "energy_above_hull_meV_per_atom": 0, "magnetic_order": "none"}, "notes_on_the_results": {"notes": ["The longitudinal e is largest in size along c, at −0.63 C/m². Of that, +0.28 comes from the electrons with the atoms held, and −0.91 from the atoms' shifts.", "A plate's most nearly longitudinal thickness vibration has a coupling k² of up to 3.7%, with the plate's normal along c. Along it, the static permittivity with the cell held is 8.8, and the stiffness against stretching is 132 GPa. A shear thickness vibration's k² is up to 4.8%, with the normal along (x, y, z) = (0.63, 0.00, 0.77). Its motion is along (x, y, z) = (0.73, 0.00, −0.69), with an e of 0.49 C/m² in size and a stiffness at zero field of 54.0 GPa. The static permittivity along that normal is 10.1.", "In a film that its substrate holds in the plane, the transverse coefficient e₃₁,f, which is the charge on its faces for a stretch in the plane, is up to 0.91 C/m² in size, with the film's normal along c. With that normal, e₃₁,f is +0.91 C/m² for a stretch along (x, y, z) = (1.00, 0.00, 0.00), against +0.38 for one across that. Of the +0.91, −0.14 comes from the electrons with the atoms held, and +1.05 from the atoms' shifts, to which the vibration at 98 cm⁻¹ (67% O and 26% Ba, by kinetic energy) gives +0.67. The harvesting figure e₃₁,f²/ε is up to 10.2 GPa, with the normal along c, where the film's relative permittivity is 9.2.", "In size, the largest longitudinal d is 6.8 pC/N, along c. The largest voltage coefficient g of a plate with electrodes on its faces, which is d over the free crystal's permittivity, both along its normal, is 78.5 mV m/N, along c. The largest shear coefficient of any cut is 8.7 pC/N in size, with the field along (x, y, z) = (0.71, 0.00, 0.70), and the shear in a plane that contains the field. The hydrostatic coefficient, which is the polarisation that an equal pressure on all sides gives, is 0.6 pC/N in size. For a field along the polar axis, in whichever sense gives the larger result, the least of the three principal strain coefficients is −5.6 pC/N."]}, "run_times": {"this_property": ["r²SCAN DFPT Γ-point phonons, permittivity and Born charges with their ground state (14 atoms, 48 k-points, further k-points of its own for the field's response): 25 s on 16 vCPUs (AMD EPYC).", "r²SCAN single point with Berry-phase polarisation, 7 runs (14 atoms, 75 k-points): 9 to 12 s each on 4 vCPUs (AMD EPYC), summing to 75 s.", "Together these used 12 vCPU-minutes."]}}